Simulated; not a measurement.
{"step": "cyclo[CH(SiH2)CHCHCHCH]* → (Cp)* + SiH2*", "abbreviations": {"Cp": "cyclopentadienyl, C5H5"}, "face": "ZrSi₂(021)", "about": "Part of a network of reactions for the thermal atomic layer deposition of ZrSi2 on itself. The slab was cut from the crystal at rev-vdW-DF2's lattice (a = 3.698, b = 14.789, c = 3.674 Å), and is 8.9 Å thick, with its lowest 56% of atoms held and Si outermost. In rev-vdW-DF2 it had the lowest surface energy, by only 2.8%, of 36 endings of 9 low-index faces that aren't polar, each in its smallest cell, at chemical potentials midway between those of the film's equilibria with its two neighbouring solids. In rev-vdW-DF2's tests of this slab with Cl, CO and an adatom, a finer k-mesh than the energies' moved an energy of adsorption by up to 0.02 eV (1.3%), a wider cell (where the site was the same) by 0.03 eV (2.3%), and more held layers by 0.10 eV (7.1%), where the percentages are of those energies' mean size. By rev-vdW-DF2's static energies this ending would take up more Si even at the film's Si-poor limit, so a lone fragment here binds to a face that would probably be partly covered.", "method": "Plane-wave PAW DFT in our DFT code. rev-vdW-DF2 made the structures and vibrations, from starts that learned potentials proposed, and r²SCAN+rVV10, optB88-vdW and RPBE are single points on those structures. optB88-vdW is close kin to rev-vdW-DF2, so their agreement shows little, and RPBE has no dispersion, so it binds large fragments too weakly. A star marks what is adsorbed. Each fragment is alone in its cell on a clean face, where a film that grows is crowded and rough. Energies are electronic, with no zero-point energy unless they say so. The slab is Zr18Si36, with its lowest 30 atoms held, in a cell of 0.92 nm² by 27.5 Å, with a dipole correction. Its k-mesh is 2×2 shifted for structures and 3×3 for energies, which are extrapolated from a Gaussian smearing of 0.2 eV. Each energy had a search for lower electronic states. rev-vdW-DF2's also tested for a magnet, and the other methods have spin only where it found one. Wavenumbers are with the slab held still, so by the reduced mass the stretch of a bond to one of its atoms is too low, by up to about half where that atom is much the lighter. Reactants and products are each at their lowest found, and apart, from runs that aren't among those timed here. Atoms count as bonded within 1.22 times the sum of their covalent radii plus 0.1 Å, and hollows of different stacking aren't told apart.", "search": "The learned potential PET-MAD began 18 scans and 40 guesses with the bonds half made, and refined the lowest, which it also tried at 24 other places. Another learned potential climbed from 32 copies of the lowest tops. DFT tried 4 of the lowest paths, and a lower one may exist. Moves between sites and conformers are taken to be faster than the step. One calculator jumped between all these structures, which is the likely cause of any warning on its trajectory's energy.", "known_errors": ["Against 15 barriers of small molecules on Ru, Rh, Ir and NiAl, derived from measurements (three are those of functionals that match molecular beams, one of them RPBE), the mean absolute error was 0.41 eV (46% of the mean size) in rev-vdW-DF2, 0.50 (55%) in r²SCAN+rVV10, 0.35 (39%) in optB88-vdW and 0.16 (18%) in RPBE. On average rev-vdW-DF2 put the 7 from the gas 0.56 eV (77%) too low, the 5 splittings on the surface 0.29 eV (31%) too low and the 3 recombinations 0.28 eV (22%) too high. In rev-vdW-DF2, 29 differences between them of over 0.2 eV (0.87 on average) were 58% off, and 86% had the right sign. So rev-vdW-DF2 missed our pass mark (0.2 eV and 25%, with differences under 50% off and 85% right in sign). RPBE met it. Trends between faces are barely tested. No measured case had a halogen, a precursor or a large ligand, or was on Mo or a silicide.", "A random 162 steps were searched again on PET-MAD alone, about three times as hard and from another seed. In rev-vdW-DF2 its top was over 0.1 eV lower (about 14% of a typical barrier) in 24, and that much higher in 11. Only 10 of the lower ones were converged saddles that lead to the products, and those were at most 0.5 eV lower.", "As a test of the program alone, VASP made r²SCAN+rVV10 single points on the same structures for 1099 steps of smaller fragments without spin. Its barriers differed from our DFT code's by a mean 0.004 eV (0.6% of their mean size), and by at most 0.03."], "outcome": "The top is a saddle that was converged on DFT's forces, with a negative curvature along its mode. DFT relaxations from its two sides gave the structures before and after it. Those could stop at 0.05 eV/Å, so either may be a shelf and no true minimum.", "top_above_the_reactants_eV": {"rev-vdW-DF2": 0.72, "r²SCAN+rVV10": 0.78, "optB88-vdW": 0.75, "RPBE": 0.62, "range": "0.16 eV, 22% of their mean size (0.06 eV without RPBE)"}, "reaction_energy_eV": {"rev-vdW-DF2": -0.24, "r²SCAN+rVV10": -0.26, "optB88-vdW": -0.24, "RPBE": -0.28, "range": "0.04 eV, 16% of their mean size (0.02 eV without RPBE)", "signs": "agree"}, "rates": {"about": "By transition-state theory, at kT/h over the highest in free energy of the top and the two sides, with no tunnelling, diffusion or count of equivalent paths. Where two fragments meet, a constant is per site, and is to be multiplied by both coverages. The adsorbate's atoms vibrate harmonically on a rigid slab, with imaginary modes and those under 50 cm⁻¹ raised to that, which understates the entropy of what is loosely bound.", "°C": [200, 300, 400], "forward": {"rev-vdW-DF2_zero_point_change_to_the_top_eV": -0.02, "rev-vdW-DF2_prefactor_over_the_top_at_300_°C_per_s": "2.4e+13", "log10_rate_constant_per_s": {"rev-vdW-DF2": [5.9, 7.2, 8.2], "r²SCAN+rVV10": [5.3, 6.8, 7.8], "optB88-vdW": [5.6, 7.0, 8.0], "RPBE": [7.0, 8.1, 8.9], "range": [1.7, 1.3, 1.1], "range_without_RPBE": [0.6, 0.4, 0.4]}}, "backward": {"rev-vdW-DF2_zero_point_change_to_the_top_eV": -0.03, "rev-vdW-DF2_prefactor_over_the_top_at_300_°C_per_s": "4.6e+12", "log10_rate_constant_per_s": {"rev-vdW-DF2": [2.7, 4.4, 5.7], "r²SCAN+rVV10": [1.9, 3.8, 5.1], "optB88-vdW": [2.4, 4.2, 5.5], "RPBE": [3.3, 4.9, 6.1], "range": [1.4, 1.1, 1.0], "range_without_RPBE": [0.8, 0.6, 0.6]}}}, "in_rev-vdW-DF2": {"apart": {"cyclo[CH(SiH2)CHCHCHCH]*": "Si to 1 Si and 1 Zr; H to 1 Zr (×2); C to 1 Si; C to 1 Si and 1 Zr", "(Cp)*": "C to 1 Si; C to 1 Zr", "SiH2*": "Si to 2 Si and 2 Zr; H to 1 Zr"}, "along_the_path": {"before": {"eV_against_the_top_on_the_structures_mesh": -0.39, "parting_Si1–C4_Å": 1.94, "bonded": "Si to 1 Si and 1 Zr; H to 1 Zr (×2); C to 1 Si; C to 1 Si and 1 Zr"}, "top": {"eV_against_the_top_on_the_structures_mesh": 0.0, "parting_Si1–C4_Å": 2.45, "bonded": "Si to 2 Si and 1 Zr; H to 1 Zr; C to 1 Si"}, "after": {"eV_against_the_top_on_the_structures_mesh": -0.75, "parting_Si1–C4_Å": 3.58, "bonded": "Si to 2 Si and 2 Zr; H to 1 Zr (×2); C to 1 Si and 1 Zr"}}, "at_the_top": {"bonds_to_the_slab_Å": {"Si1–Si(s)": [2.27, 2.9], "Si1–Zr(s)": [2.73], "H2–Zr(s)": [2.08], "C12–Si(s)": [2.04]}, "own_bonds_Å": {"Si1–H2": 1.6, "Si1–H3": 1.49, "C4–C6": 1.4, "C6–C8": 1.42, "C8–C10": 1.38, "C4–C12": 1.5, "C10–C12": 1.48}, "bader_charge_e": -0.79, "bader_charges_e": {"Si1": 1.07, "C4": -0.19, "C6": -0.04, "C8": -0.03, "C10": -0.07, "C12": -0.51}, "work_function_eV": {"clean": 4.95, "with_it": 3.88}, "d_band_centre_of_the_bonded_atoms_when_clean_eV": 1.29, "largest_move_of_a_slab_atom_Å": 0.19, "wavenumbers_cm-1": "213i 62 78 111 120 193 246 274 327 505 552 591 609 662 731 761 782 814 851 890 915 944 1043 1059 1067 1092 1154 1165 1257 1371 1380 1418 1474 2160 2708 3082 3095 3115 3133", "structure_Å": "Si1 0.00 0.00 1.11; H2 -0.03 -1.57 0.79; H3 0.69 0.22 2.41; C4 -2.26 -0.24 2.02; H5 -2.32 0.85 2.06; C6 -1.77 -1.07 3.03; H7 -1.06 -0.77 3.80; C8 -2.31 -2.38 2.89; H9 -2.04 -3.24 3.49; C10 -3.25 -2.36 1.88; H11 -3.90 -3.19 1.58; C12 -3.25 -1.04 1.23; H13 -4.25 -0.54 1.18; Zr(s) 0.12 -1.33 -1.27; Si(s) -0.55 1.50 -0.50; Si(s) 2.61 -0.68 0.05; Si(s) -2.55 -1.68 -0.58"}}, "run_times": ["a search for a fragment's poses with the learned potential PET-MAD (67 atoms): 685 s on 16 vCPUs (Intel Xeon).", "a search for a step's saddles with the learned potential PET-MAD (67 atoms): 1,088 s on 16 vCPUs (Intel Xeon).", "rev-vdW-DF2 search for a saddle and its ends in our DFT code, with the learned potential PET-MAD choosing the steps, 2 runs (67 atoms): 198 to 390 s each on 16 vCPUs (AMD EPYC).", "rev-vdW-DF2 relaxation of a slab in our DFT code (54 atoms): 18 s on 16 vCPUs (AMD EPYC).", "rev-vdW-DF2 single point on a slab in our DFT code, with a search for lower electronic states, 3 runs (54 to 67 atoms): 10 to 330 s each on 16 vCPUs (AMD EPYC, Intel Xeon).", "r²SCAN+rVV10 single point on a slab in our DFT code, with a search for lower electronic states, 2 runs (54 to 67 atoms): 69 to 227 s each on 16 vCPUs (AMD EPYC, Intel Xeon).", "optB88-vdW single point on a slab in our DFT code, with a search for lower electronic states, 2 runs (54 to 67 atoms): 75 to 84 s each on 16 vCPUs (Intel Xeon).", "RPBE single point on a slab in our DFT code, with a search for lower electronic states, 2 runs (54 to 67 atoms): 40 to 42 s each on 16 vCPUs (Intel Xeon).", "searches for saddles and their ends with a learned potential, and not DFT (67 atoms): 26 s on one shared H100.", "rev-vdW-DF2 force constants of an adsorbate by finite differences in our DFT code, 3 runs (67 atoms): 216 to 394 s each on 16 vCPUs (AMD EPYC, Intel Xeon)."]}